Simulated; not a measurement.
{"property": "core-level binding energies and their shifts (XPS)", "surface": "Mo(110), with half a layer of O in threefold hollows (2×1)", "species": "CO2 (carbon dioxide), adsorbed whole. Its C is bonded to 2 Mo of the surface; 1 of its O is bonded to 2 Mo of the surface; 1 of its O is bonded to 1 Mo of the surface.", "structure_from": "r²SCAN+rVV10 in our DFT code relaxed it, after a search with a learned potential. It's the lowest structure found in which the adsorbate stays whole, and its reactions, which may lead lower, weren't searched for. In that functional it lies at -0.56 eV from the clean slab and the free adsorbate.", "series": ["Core levels after adsorption of oxidants on Mo(110), with half a layer of O in threefold hollows (2×1), changing the oxidant", "Core levels after adsorption of CO2 on metals with adsorbed O, changing the metal, with its usual cover of O", "Core levels after adsorption of CO2 on the metals, nitrides and oxides that meet in selective deposition, changing the surface"], "slab": "The slab was cut from the bulk crystal, with 4 atomic layers. The lowest 2 are held at the bulk's places. Here its cell has 64 Mo, 10 O and C in all, on 1.12 nm², which makes 0.89 of the added species per nm². The pattern of O is borrowed from W(110).", "definition": "A binding energy is the energy that takes one electron out of that atom's core shell, with the other electrons relaxed and the nuclei held, as in the main line of an X-ray photoelectron spectrum (XPS). It counts from the Fermi level. For a shift from a gas, the clean face's work function is added. A shift is this line less the other, so that a positive one is a higher binding energy. Its initial-state part is the change in the depth of the shell's Kohn–Sham level without a hole, and its final-state part is the rest, which is negative where the hole is better screened. Satellites, multiplets and vibrations are left out.", "method": "Plane-wave PAW DFT in VASP 6.6.1, in r²SCAN, RPBE and PBEsol, all on that one structure, with a cutoff of 450 eV, real-space projectors, Gaussian smearing of 0.15 eV, a Γ-centred 3×3 mesh, and the Coulomb kernel cut off across the vacuum. The PAW files are Mo_sv, O and C. Each energy is the difference of two self-consistent total energies, with and without the hole (ΔSCF). The hole is spherical and has no spin, and the rest of the core is frozen. The runs have no spin. The electron goes to the Fermi level. Our own classical correction, for a charge and its mirror image with the calculated dipole, takes out the repulsion of the hole's periodic images. Charges are Bader's, from critic2, and count the hole's own. They're only a rough guide to a shift, since a hole makes its atom's basin swell, and the border between two atoms of one element moves easily. So a species' gain of Bader electrons overstates what the hole draws from the slab, most of all where its atom is bonded to the surface. A bond here is a distance within about 0.4 Å of the sum of two covalent radii.", "scale": "The calculation gives only differences, so each functional is made to match one measured line of each element, which no shift depends on: O 1s at 539.9 eV in H2O gas (as given by Ozaki et al., 2016); C 1s at 290.84 eV in CH4 gas (as given by Wang and Chong, 2025); Mo 3d5/2 at 227.9 eV from the Fermi level in molybdenum (as given by the X-Ray Data Booklet).", "known_errors": "Our lab check was on faces of metals, clean and with atoms or small molecules. r²SCAN missed 19 measured shifts of the substrate's own top atoms by 0.07 eV on average, or 20% of their mean size (RPBE by 0.06 eV and PBEsol by 0.06 eV), and by 0.1 at most, and had the right sign in 15 of the 15 of 0.2 eV or more. It missed 34 binding energies by 0.20 eV on average, or 0.05% (RPBE by 0.26 eV and PBEsol by 0.27 eV), and by 0.7 at most. In a change of those from one species or surface to another it missed by 0.29 eV, or 23% of the changes' mean size. That met our own marks. On the molecules by which we chose the PAW files, r²SCAN's shifts differed on average from those of all-electron PySCF, whose whole core relaxes, by 0.03 eV for O (2%; 8 molecules; 0.05 eV in the final-state part alone), 0.05 eV for C (1%; 10 molecules; 0.03 eV in the final-state part alone) and 0.17 eV for Mo (3%; 4 molecules; 0.04 eV in the final-state part alone). In tests on Al, Cu or Ru, a line moved by 0.02 eV on average and 0.07 at most with the holes twice as far apart, at the same coverage (6 holes, in PBEsol); by 0.01 eV on average and 0.02 at most with a finer k-mesh (6 holes, in PBEsol); by 0.04 eV on average and 0.14 at most with a cutoff of 600 eV and exact projectors (6 holes, in r²SCAN). At the top of a tall species the holes' distance moved one by 0.11 eV. No thicker slab of a metal was tested. No shift of a surface species from a free molecule was checked against measurements, and such a one also has the error of the face's vacuum level. The lines are for this coverage, and include the field of the species in the other cells. In three PBEsol tests outside metals, a quarter of the coverage moved a line by 0.14 to 0.37 eV, or 14 to 27% of the species' change to the vacuum level. A line also depends on its structure: bonds 0.02 Å shorter moved one molecule's Hf 4f by 0.22 eV.", "substrate": {"about": "Its own lines are of a hole in a supercell of 64 atoms of the bulk crystal, at the slab's calculated lattice. The scales' crystals have lattices of their own, so even a pure metal's line can differ a little from the one that sets its scale.", "binding_energy_eV": {"Mo 3d5/2": {"r²SCAN": 227.9, "RPBE": 227.9, "PBEsol": 227.9}}, "clean_face's_work_function_eV": {"r²SCAN": 5.09, "RPBE": 4.9, "PBEsol": 5.16}, "work_function_with_the_species_in_r²SCAN_eV": 5.57}, "lines": [{"line": "O 1s", "atom": "O1", "which_is": "O in CO2, bonded to C, and to 2 Mo of the surface", "atoms_like_it_with_itself": 1, "bond_lengths_ang": {"C": [1.35], "surface Mo": [2.16, 2.19]}, "height_over_the_clean_face's_outermost_heavy_atom_ang": 0.6, "binding_energy_eV": {"r²SCAN": 531.12, "RPBE": 531.17, "PBEsol": 531.36}, "shifts": [{"from": "free CO2's O bonded to C", "eV": {"r²SCAN": -5.23, "RPBE": -5.18, "PBEsol": -4.91}, "initial-state_part_in_r²SCAN_eV": -0.4, "final-state_part_in_r²SCAN_eV": -4.83}], "in_r²SCAN": {"bader_charge_without_and_with_the_hole_e": [-1.12, -0.74], "species'_gain_of_bader_electrons_with_the_hole": 0.74, "correction_for_the_hole's_images_already_included_eV": 0.0}}, {"line": "C 1s", "atom": "C2", "which_is": "C in CO2, bonded to 2 O, and to 2 Mo of the surface", "atoms_like_it_with_itself": 1, "bond_lengths_ang": {"O": [1.26, 1.35], "surface Mo": [2.09, 2.39]}, "height_over_the_clean_face's_outermost_heavy_atom_ang": 0.4, "binding_energy_eV": {"r²SCAN": 286.06, "RPBE": 286.01, "PBEsol": 286.19}, "shifts": [{"from": "free CO2's C bonded to 2 O", "eV": {"r²SCAN": -6.47, "RPBE": -6.25, "PBEsol": -6.04}, "initial-state_part_in_r²SCAN_eV": -1.08, "final-state_part_in_r²SCAN_eV": -5.39}], "in_r²SCAN": {"bader_charge_without_and_with_the_hole_e": [1.1, 0.17], "species'_gain_of_bader_electrons_with_the_hole": 0.95, "correction_for_the_hole's_images_already_included_eV": 0.0}}, {"line": "O 1s", "atom": "O3", "which_is": "O in CO2, bonded to C, and to Mo of the surface", "atoms_like_it_with_itself": 1, "bond_lengths_ang": {"C": [1.26], "surface Mo": [2.27]}, "height_over_the_clean_face's_outermost_heavy_atom_ang": 1.1, "binding_energy_eV": {"r²SCAN": 530.51, "RPBE": 530.54, "PBEsol": 530.69}, "shifts": [{"from": "free CO2's O bonded to C", "eV": {"r²SCAN": -5.84, "RPBE": -5.81, "PBEsol": -5.58}, "initial-state_part_in_r²SCAN_eV": -1.15, "final-state_part_in_r²SCAN_eV": -4.69}], "in_r²SCAN": {"bader_charge_without_and_with_the_hole_e": [-1.12, -0.73], "species'_gain_of_bader_electrons_with_the_hole": 0.76, "correction_for_the_hole's_images_already_included_eV": -0.01}}, {"line": "Mo 3d5/2", "atom": "Mo4", "which_is": "surface Mo bonded to 2 O and 10 Mo, and to O and C of the species", "atoms_like_it_with_itself": 1, "bond_lengths_ang": {"O": [2.03, 2.12], "Mo": "2.64 to 3.30", "species O": [2.27], "species C": [2.39]}, "height_over_the_clean_face's_outermost_heavy_atom_ang": -0.9, "binding_energy_eV": {"r²SCAN": 228.51, "RPBE": 228.46, "PBEsol": 228.46}, "shifts": [{"from": "the substrate's own line", "eV": {"r²SCAN": 0.62, "RPBE": 0.56, "PBEsol": 0.57}, "initial-state_part_in_r²SCAN_eV": 0.74, "final-state_part_in_r²SCAN_eV": -0.12}], "in_r²SCAN": {"bader_charge_without_and_with_the_hole_e": [0.87, 0.41], "correction_for_the_hole's_images_already_included_eV": 0.0}}, {"line": "Mo 3d5/2", "atom": "Mo5", "which_is": "surface Mo bonded to O and 10 Mo, and to O of the species", "atoms_like_it_with_itself": 1, "bond_lengths_ang": {"O": [2.04], "Mo": "2.62 to 3.23", "species O": [2.16]}, "height_over_the_clean_face's_outermost_heavy_atom_ang": -1.0, "binding_energy_eV": {"r²SCAN": 228.31, "RPBE": 228.25, "PBEsol": 228.25}, "shifts": [{"from": "the substrate's own line", "eV": {"r²SCAN": 0.41, "RPBE": 0.35, "PBEsol": 0.36}, "initial-state_part_in_r²SCAN_eV": 0.53, "final-state_part_in_r²SCAN_eV": -0.12}], "in_r²SCAN": {"bader_charge_without_and_with_the_hole_e": [0.68, 0.23], "correction_for_the_hole's_images_already_included_eV": 0.0}}, {"line": "Mo 3d5/2", "atom": "Mo6", "which_is": "surface Mo bonded to O and 10 Mo, and to C of the species", "atoms_like_it_with_itself": 1, "bond_lengths_ang": {"O": [2.07], "Mo": "2.61 to 3.38", "species C": [2.09]}, "height_over_the_clean_face's_outermost_heavy_atom_ang": -1.2, "binding_energy_eV": {"r²SCAN": 227.9, "RPBE": 227.86, "PBEsol": 227.85}, "shifts": [{"from": "the substrate's own line", "eV": {"r²SCAN": 0.0, "RPBE": -0.04, "PBEsol": -0.05}, "initial-state_part_in_r²SCAN_eV": 0.06, "final-state_part_in_r²SCAN_eV": -0.06}], "in_r²SCAN": {"bader_charge_without_and_with_the_hole_e": [0.56, 0.1], "correction_for_the_hole's_images_already_included_eV": 0.0}}, {"line": "Mo 3d5/2", "atom": "Mo7", "which_is": "surface Mo bonded to 2 O and 10 Mo, and to O of the species", "atoms_like_it_with_itself": 1, "bond_lengths_ang": {"O": [2.05, 2.06], "Mo": "2.66 to 3.38", "species O": [2.19]}, "height_over_the_clean_face's_outermost_heavy_atom_ang": -1.1, "binding_energy_eV": {"r²SCAN": 228.45, "RPBE": 228.4, "PBEsol": 228.4}, "shifts": [{"from": "the substrate's own line", "eV": {"r²SCAN": 0.55, "RPBE": 0.5, "PBEsol": 0.5}, "initial-state_part_in_r²SCAN_eV": 0.66, "final-state_part_in_r²SCAN_eV": -0.11}], "in_r²SCAN": {"bader_charge_without_and_with_the_hole_e": [0.83, 0.37], "correction_for_the_hole's_images_already_included_eV": 0.0}}], "agreement_of_the_functionals": {"shifts_whose_sign_they_agree_on": 6, "shifts_whose_sign_they_disagree_on": 0, "other_shifts_within_0.1_eV_of_zero_in_one_or_more": 1, "their_mean_span": "0.18 eV, or 6% of the shifts' mean size"}, "clean_face's_top_atoms'_binding_energies_in_r²SCAN_eV": ["O bonded to 3 Mo, 0.0 Å deep: 530.12", "Mo bonded to 2 O and 10 Mo, 1.1 Å deep: 228.29", "Mo bonded to O and 10 Mo, 1.2 Å deep: 228.05", "Mo bonded to 14 Mo, 3.4 Å deep: 228.01"], "structure": {"about": "In Å, with z along the outward normal. The atoms with lines are numbered, and the rest of the species and the slab's nearest atoms follow.", "cell_ang": [[10.891, 0.0, 0.0], [-3.63, 10.268, 0.0], [0.0, 0.0, 19.0]], "atoms": ["O1 0.00 0.00 0.00", "C2 -0.31 1.30 -0.15", "O3 -1.18 1.88 0.54", "Mo4 -2.11 2.09 -1.51", "Mo5 1.34 -0.44 -1.63", "Mo6 0.51 2.30 -1.79", "Mo7 -1.33 -0.53 -1.66", "O -3.65 3.03 -0.56", "O 2.80 0.48 -0.55", "O -1.80 -2.20 -0.58", "O -2.83 0.34 -0.57", "O 1.97 3.09 -0.56", "Mo -0.45 4.73 -1.75", "Mo 2.23 -2.90 -1.77", "Mo 1.49 3.46 -3.99", "Mo -3.06 4.63 -1.69", "Mo -2.20 -1.75 -3.94", "Mo -0.37 -3.08 -1.71", "Mo -0.39 0.84 -3.93", "Mo 0.51 -1.71 -3.95", "Mo 2.34 0.85 -3.89", "Mo 3.30 2.09 -1.70", "Mo -4.13 -0.39 -1.81", "Mo 4.15 -0.48 -1.72", "Mo -1.29 3.39 -3.94", "Mo -3.09 0.83 -3.91", "Mo -5.00 2.18 -1.78", "Mo 2.39 4.67 -1.73", "Mo -3.20 -2.93 -1.80", "O 3.68 -2.11 -0.59", "Mo 3.24 -1.71 -3.91"]}, "run_times": ["the ground state of a slab in VASP, in PBEsol and then RPBE and then r²SCAN (75 atoms): 1,727 s on 16 vCPUs (AMD EPYC).", "a core hole of a slab in VASP, in PBEsol and then RPBE and then r²SCAN, 7 runs (75 atoms): 2,027 to 3,826 s each on 16 vCPUs (AMD EPYC, Intel Xeon)."]}